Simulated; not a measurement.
{"formula": "KLuTe2", "space_group": "R-3m", "property": "refractive index and optical absorption", "method": {"name": "r²SCAN with spin–orbit coupling, by independent particles, with the shift that would give HSE06's gap without the coupling, and without excitons, local fields or phonons", "program": "dft", "known_error": "In our tests it missed 15 measured gaps of compounds of Tl, Pb or Bi by 0.4 eV on average, mostly too low, and eight refractive indices were 4% too high."}, "notes": ["Each transition is smeared by 0.1 eV, which limits how well an onset is placed.", "The onsets share the error of HSE06's gap. In our tests on 150 semiconductors to which it gave 1 to 4 eV, HSE06 missed the measured gap by 0.3 eV on average, and was up to about 1 eV too narrow in ionic ones.", "The remaining notes are on the crystal's structure and ground state.", "The gap in r²SCAN+rVV10 is typically 20 to 30% too narrow, by our tests.", "With spin–orbit coupling a gap in r²SCAN+rVV10 is usually too narrow, so it needn't be nearer the real one than the gap without."], "caution": "Some of these results are doubtful; see the notes after them.", "structure": {"cell": {"a": 4.386, "c": 24.275}, "sites": [["K", "3a", 0, 0, 0], ["Lu", "3b", 0, 0, 0.5], ["Te", "6c", 0, 0, 0.2359]], "relaxed_in": "r²SCAN+rVV10", "starting_structure": "a calculated one, made by putting other elements into a structure from the Materials Project or the Crystallography Open Database and relaxing it with the learned potential PET-OMat"}, "values": {"refractive_index_at_long_wavelengths": 2.49, "electronic_permittivity": 6.18, "refractive_index_at_589_nm": 2.74, "refractive_index_at_589_nm_by_polarisation": {"across c": 2.84, "along c": 2.55}, "birefringence_at_long_wavelengths": 0.167, "birefringence_at_589_nm": 0.288, "abbe_number": null, "onset_of_direct_absorption_at_1_per_μm_eV": 2.83, "onset_above_band_gap_eV": 1.14, "onset_of_direct_absorption_at_10_per_μm_eV": 2.98, "direct_absorption_at_589_nm_per_μm": 0, "efficiency_of_an_ideal_solar_cell_0.5_μm_thick_by_direct_absorption_percent": 3.7}, "ground_state": {"method": "r²SCAN+rVV10", "program": "dft", "energy_above_hull_meV_per_atom": 0, "magnetic_order": "none"}, "notes_on_the_results": {"notes": ["Every transition is moved up by 0.45 eV, which without the coupling would make the least direct gap 3.14 eV, as in HSE06. The coupling narrows r²SCAN's least direct gap by 0.38 eV, to 2.31 eV, which the shift makes 2.76 eV. It narrows r²SCAN's band gap by 0.31 eV, and the same change turns the 2.00 eV in HSE06 into 1.69 eV.", "Some polarisation reaches 1 per μm at 2.81 eV, and at 2.92 eV all of them do, a spread of 0.11 eV. By axis, it is first reached at 2.81 eV across c and 2.92 eV along c.", "Up to 10 eV, the mean ε₂, smoothed by 0.1 eV, has peaks of 8.1 at 3.3 eV and 9.3 at 6.7 eV.", "The mean index rises by 0.2950 from 656 to 486 nm, for an Abbe number of 5.9, which doesn't count, since with phonons the crystal would absorb some of that light across its indirect gap.", "Sunlight (AM1.5G) offers 22.7 mA/cm² above the band gap of 1.69 eV, of which a film 500 nm thick on a mirror, with no reflection at its front, absorbs 3.0 by direct transitions. With only the radiative loss of a perfect absorber with that gap, a film's efficiency would be 3.7%. With so indirect a gap a real film also absorbs with a phonon's help, as silicon does, and could be far more efficient.", "Without the coupling, by the same functional and shift, absorption would reach 1 per μm at 3.14 eV, which is 1.14 eV above its band gap of 2.00 eV; the index at 589 nm would be 2.71; a film's efficiency would be 1.8%."]}, "run_times": {"this_property": ["r²SCAN single point, 2 runs (4 atoms): 3 s (81 k-points) and 6 s (338 k-points) on 4 vCPUs.", "r²SCAN single point with band energies, 2 runs (4 atoms, 81 k-points): 4 s (bands at 8 k-points) and 5 s (bands at 51 k-points) on 4 vCPUs.", "HSE06 single point with band energies (4 atoms, 81 k-points, bands at 3 k-points): 11 s on 16 vCPUs (Intel Xeon).", "r²SCAN+SOC single point with band energies (4 atoms, 81 k-points, with a search for the band edges over many further k-points): 6 s on 16 vCPUs (Intel Xeon).", "r²SCAN+SOC single point with independent-particle optics (4 atoms, 108 k-points, 13,500-point k-mesh for the optics, 124 bands): 6.4 min on 16 vCPUs (Intel Xeon).", "r²SCAN single point with independent-particle optics (4 atoms, 108 k-points, 13,500-point k-mesh for the optics, 62 bands): 22 s on 16 vCPUs (AMD EPYC).", "r²SCAN single point with independent-particle optics (4 atoms, 196 k-points, 62 bands, k·p interpolation between the k-points): 19 s on 4 vCPUs (AMD EPYC).", "Together these used 1.9 vCPU-hours."]}}